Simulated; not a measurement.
{"formula": "PbTe", "space_group": "Fm-3m", "property": "the elastic constants, and the bulk, shear and Young's moduli", "method": {"name": "small strains, starting from the crystal as relaxed in SCAN", "program": "VASP 6.6.1", "run_in": "SCAN", "as_run": ["VASP strained the relaxed crystal, in SCAN."], "in_general": "The cell is strained slightly along each independent direction, its atoms are relaxed, and the elastic constants are read from the stresses, in the ground state's own method and magnetic order. The moduli are Hill's means for a dense polycrystal at 0 K. They say how a perfect crystal gives at first, and nothing of when it yields or breaks. Our DFT code, VASP or ABINIT gives the forces and stresses, and our own scripts fit the constants to them. Outside our DFT code they also relax the atoms, and they correct VASP's stress for its cutoff."}, "notes": ["VASP strained the relaxed crystal, in SCAN."], "caution": "Some of these results are doubtful; see the notes after them.", "structure": {"cell": {"a": 6.494}, "sites": [["Pb", "4a", 0, 0, 0], ["Te", "4b", 0.5, 0.5, 0.5]], "relaxed_in": "SCAN", "starting_structure": "a measured one from the Crystallography Open Database"}, "values": {"bulk_modulus_in_GPa": 42, "shear_modulus_in_GPa": 26, "Young's_modulus_in_GPa": 65}, "notes_on_the_results": {"notes": ["Elastic constants in GPa (atoms relaxed under strains of about 1%): C₁₁ = 114, C₁₂ = 5.8, C₄₄ = 15.6.", "A polycrystal, by Hill's mean: bulk modulus 42.0 GPa, shear modulus 26.4 GPa, Young's modulus 65.5 GPa, Poisson's ratio 0.24. The crystal is so anisotropic that the mean is only a rough guide, since Reuss's and Voigt's bounds put the shear modulus between 21.8 and 31.0 GPa."]}, "run_times": {"this_calculation": ["The learned potential PET-OMat, finite-difference Hessian to precondition DFT's relaxation, 2 runs (2 atoms): 1 s each on 4 vCPUs (AMD EPYC).", "VASP, SCAN relaxation in a fixed cell for the elastic constants, 2 runs (2 atoms, 7×7×7 k-mesh, 1 step): 37 to 41 s each on 4 vCPUs (Intel Xeon).", "Together these used 5.3 vCPU-minutes."]}}